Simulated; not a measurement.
{"formula": "WMoTeSe3", "space_group": "P3m1", "property": "refractive index and optical absorption", "method": {"name": "r²SCAN with spin–orbit coupling, by independent particles, with the shift that would give HSE06's gap without the coupling, and without excitons, local fields or phonons", "program": "dft", "known_error": "In our tests it missed 15 measured gaps of compounds of Tl, Pb or Bi by 0.4 eV on average, mostly too low, and eight refractive indices were 4% too high."}, "notes": ["Each transition is smeared by 0.1 eV, which limits how well an onset is placed.", "Local fields would lower the index and the absorption most for light polarised perpendicular to its layers. In our tests on four layered semiconductors, that index less the one within the layers was 0.2 to 0.6 too high, so a large birefringence may be half the real one, and a small one many times too small or of the wrong sign.", "The remaining notes are on the crystal's structure and ground state.", "Without spin–orbit coupling, a narrow gap in r²SCAN+rVV10 of a compound of Sb, Te, Hg or Tl can be too wide as well as too narrow.", "With spin–orbit coupling a gap in r²SCAN+rVV10 is usually too narrow, so it needn't be nearer the real one than the gap without."], "caution": "Some of these results are doubtful; see the notes after them.", "structure": {"cell": {"a": 3.359, "c": 26.793}, "sites": [["W", "1a", 0, 0, 0], ["W", "1b", "1/3", "2/3", 0.2577], ["Mo", "1a", 0, 0, 0.5145], ["Mo", "1b", "1/3", "2/3", 0.757], ["Te", "1a", 0, 0, 0.1878], ["Te", "1a", 0, 0, 0.3276], ["Se", "1a", 0, 0, 0.6958], ["Se", "1a", 0, 0, 0.8182], ["Se", "1b", "1/3", "2/3", 0.0614], ["Se", "1b", "1/3", "2/3", 0.4533], ["Se", "1b", "1/3", "2/3", 0.5757], ["Se", "1b", "1/3", "2/3", 0.9386]], "relaxed_in": "r²SCAN+rVV10", "starting_structure": "a calculated one from the Alexandria database"}, "values": {"refractive_index_at_long_wavelengths": 3.69, "electronic_permittivity": 13.6, "refractive_index_at_589_nm": 4.31, "refractive_index_at_589_nm_by_polarisation": {"across c": 4.67, "along c": 3.53}, "birefringence_at_long_wavelengths": 0.781, "birefringence_at_589_nm": 1.139, "abbe_number": null, "onset_of_direct_absorption_at_1_per_μm_eV": 1.27, "onset_above_band_gap_eV": 0.61, "onset_of_direct_absorption_at_10_per_μm_eV": 1.79, "direct_absorption_at_589_nm_per_μm": 17, "efficiency_of_an_ideal_solar_cell_0.5_μm_thick_by_direct_absorption_percent": 13.6}, "ground_state": {"method": "r²SCAN+rVV10", "program": "dft", "energy_above_hull_meV_per_atom": 46, "magnetic_order": "none"}, "notes_on_the_results": {"notes": ["Every transition is moved up by 0.29 eV, which without the coupling would make the least direct gap 0.89 eV, as in HSE06. The coupling narrows r²SCAN's least direct gap by 0.22 eV, to 0.38 eV, which the shift makes 0.67 eV. It narrows r²SCAN's band gap by 0.22 eV, and the same change turns the 0.89 eV in HSE06 into 0.67 eV.", "Direct absorption that is under 1 per μm, but can still matter in a thick piece, begins at the least direct gap of 0.67 eV.", "Some polarisation reaches 1 per μm at 1.24 eV, and at 1.56 eV all of them do, a spread of 0.32 eV. By axis, it is first reached at 1.24 eV across c and 1.56 eV along c.", "Up to 8 eV, the mean ε₂, smoothed by 0.1 eV, has peaks of 16 at 2.9 eV and 15 at 4.9 eV.", "Light of 589 nm lies above the direct gap, so the index there is the real part of a complex one, which we haven't tested and which can change fast with the wavelength. The mean index rises by 0.3767 from 656 to 486 nm, for an Abbe number of 8.8, which doesn't count, since the crystal absorbs at or near those wavelengths.", "Sunlight (AM1.5G) offers 61.1 mA/cm² above the band gap of 0.67 eV, of which a film 500 nm thick on a mirror, with no reflection at its front, absorbs 38.5. With only the radiative loss of a perfect absorber with that gap, a film's efficiency would be 13.6%.", "Without the coupling, by the same functional and shift, absorption would reach 1 per μm at 1.45 eV, which is 0.56 eV above its band gap of 0.89 eV; the spread between polarisations would be 0.43 eV; at 589 nm the absorption would be 16 per μm and the index 4.30; a film's efficiency would be 17.6%.", "The onsets share the error of HSE06's gap. In our tests on 27 semiconductors to which it gave under 1 eV, HSE06 missed the measured gap by 0.2 eV on average.", "The remaining notes are on the crystal's structure and ground state.", "Another structure of this formula, one from the Materials Project in space group P3m1 too but with its atoms arranged differently, lies 20 meV per atom below the crystal."]}, "run_times": {"this_property": ["r²SCAN single point, 2 runs (12 atoms): 14 s (49 k-points) and 38 s (225 k-points) on 4 vCPUs (Intel Xeon).", "r²SCAN single point with band energies (12 atoms, 144 k-points, bands at 65 k-points): 18 s on 16 vCPUs (Intel Xeon).", "r²SCAN single point with band energies (12 atoms, 144 k-points, bands at 12 k-points): 24 s on 4 vCPUs (Intel Xeon).", "HSE06 single point with band energies (12 atoms, 64 k-points, bands at 5 k-points): 99 s on 16 vCPUs (Intel Xeon).", "HSE06 single point (12 atoms, 64 k-points): 36 s on 16 vCPUs (Intel Xeon).", "r²SCAN+SOC single point with band energies (12 atoms, 64 k-points, with a search for the band edges over many further k-points): 20 s on 16 vCPUs (Intel Xeon).", "r²SCAN+SOC single point with independent-particle optics (12 atoms, 144 k-points, 3,888-point k-mesh for the optics, 324 bands): 14 min on 16 vCPUs (Intel Xeon).", "r²SCAN single point with independent-particle optics (12 atoms, 144 k-points, 3,888-point k-mesh for the optics, 162 bands): 2.7 min on 16 vCPUs (Intel Xeon).", "r²SCAN single point with independent-particle optics (12 atoms, 144 k-points, 162 bands, k·p interpolation between the k-points): 99 s on 4 vCPUs (Intel Xeon).", "Together these used 5.5 vCPU-hours."]}}